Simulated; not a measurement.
{"formula": "Mg5TaPt6", "space_group": "Cmmm", "property": "optical response and colour of a metal", "method": {"name": "r²SCAN", "program": "dft", "known_error": "In our tests on 21 metals, its reflectance near 633 nm missed the measured one by 4 percentage points in the median, but by 19 to 28 in copper, TiN and AuAl₂, and in an earlier test by 38 in VN."}, "notes": ["The spectrum is that of independent particles, without local fields or spin–orbit coupling. The free electrons' damping isn't calculated, but taken as 0.1 eV. The transitions between bands are smeared by 0.1 eV, and their lifetimes, which would smooth peaks and dips, are left out.", "A reflectance is a flat surface's at normal incidence, and the colour is that of its mirror reflection in daylight. They and ε are means over polarisations. The film is free-standing and has that mean ε, and the sunlight is AM1.5G. The sphere is far smaller than the wavelength, and a value for a range is a mean over photon energy. The dip is the lowest clear local minimum from 390 to 750 nm, and its place is only rough.", "The lowest plasmon is taken as the first energy at which ε₁ rises through zero with an ε₂ under 2, or under 5 if that zero is sharp. The strongest peak of energy loss can lie far higher. Over 8 eV ε₁ often grazes zero, so the plasmon can be many eV wide, and another zero could have counted. Its energy hasn't been tested against measurement."], "structure": {"cell": {"a": 4.629, "b": 13.954, "c": 5.909}, "sites": [["Mg", "2a", 0, 0, 0], ["Mg", "4i", 0, 0.3325, 0], ["Mg", "4j", 0, 0.3275, 0.5], ["Ta", "2d", 0, 0, 0.5], ["Pt", "4l", 0, 0.5, 0.2554], ["Pt", "8n", 0, 0.1599, 0.2489]], "relaxed_in": "r²SCAN", "starting_structure": "a calculated one from the Alexandria database"}, "values": {"unscreened_plasma_energy_of_free_electrons_eV": 5.23, "least_unscreened_plasma_energy_over_polarisations_eV": 3.29, "polarisation_of_plasmon_and_onset": "along a", "lowest_plasmon_eV": 15.96, "interband_onset_eV": null, "reflectance_percent": {"450 nm": 58, "550 nm": 63, "633 nm": 62, "650 nm": 61}, "permittivity_at_633_nm": {"ε1": -5.7, "ε2": 25}, "dip_in_reflectance": {"wavelength_nm": 720, "reflectance_percent": 58}, "interband_ε2": {"0.5 eV": 57, "0.75 eV": 32, "1 eV": 27, "1.25 eV": 27, "1.5 eV": 24, "2 eV": 24, "3 eV": 11, "5 eV": 7.1}, "plasmonic_quality_−ε1/ε2_at_633_nm": 0.23, "colour_CIELAB": {"L*": 83, "a*": -2, "b*": 4, "C*": 4}, "sunlight_absorbed_by_an_opaque_piece_percent": 36, "daylight_through_a_10_nm_film_percent": 21, "width_of_hyperbolic_range_eV": 0.0, "absorption_of_a_small_sphere_in_water_um2_per_um3": {"400 to 700 nm": 17, "700 to 1350 nm": 5.1}, "mean_interband_ε2_from_800_to_2500_nm": 31}, "ground_state": {"method": "r²SCAN", "program": "dft", "energy_above_hull_meV_per_atom": 26, "magnetic_order": "none"}, "notes_on_the_results": {"notes": ["The free electrons' plasma energy is 5.23 eV (6.4 along a, 5.5 along b and 3.3 along c). The plasmon is given for light polarised along a, where the crystal conducts best. That polarisation's ε₁ first rises through zero at 9.46 eV, but with an ε₂ of 2.8 that is too damped to count as a plasmon. With such a loss a zero counts only if its width is under a fifth of its energy, and this one's width is 6.54 eV. The lowest zero that is sharp, or has little loss, is the plasmon at 15.96 eV.", "For light polarised along a, the ε₂ of the transitions between bands is already over 1 at 0.3 eV, the lowest energy that is looked at, so no onset is given. A clear window, in which it stays under 1 just above the plasmon, is looked for only where the plasmon lies under 5 eV.", "At 633 nm, by axis, ε is −8.6 + 24i along a, −10 + 26i along b and 1.4 + 26i along c. Depending on the polarisation, it reflects 64% along a, 66% along b and 57% along c, a contrast of 9 points.", "The absorption of a small sphere of it in water has no strong, clear peak between 0.5 and 5 eV, but rises to 68 μm² per μm³ by 5 eV. The sphere's plasmon needs ε₁ near −3.5 and a small ε₂.", "From 1.16 eV to 2.01 eV, ε₁ is negative for one polarisation and positive for another. But to count as hyperbolic it has to be larger in size than ε₂ in both, and no such range is 0.05 eV wide. Within that stretch it comes nearest at 1.76 eV, where ε is −2.5 + 22i along a, −6.6 + 28i along b and 4.2 + 24i along c."]}, "run_times": {"this_property": ["r²SCAN single point with independent-particle optics (12 atoms, 320 k-points, 80-point k-mesh for the optics, 181 bands, k·p interpolation between the k-points): 1.9 min on 4 vCPUs (Intel Xeon)."]}}